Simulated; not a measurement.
{"formula": "Cd3(SeO3)2(SeO4)", "space_group": "P2_1", "property": "electric field gradients and quadrupole couplings", "method": {"name": "r²SCAN", "program": "dft", "known_error": "In our tests on 74 crystals, 83 quadrupole couplings of various elements lay typically 10% from the measured ones, and within 25% four times in five, though small ones can be far off."}, "notes": ["The gradients are for atoms at rest. Vzz is the tensor's principal value of largest size. A coupling is the size of eQVzz/h, for the isotope's tabulated quadrupole moment Q (Stone, IAEA, INDC(NDS)-0833, 2021). A site's number counts its element's sites in the structure's order.", "The remaining notes are on the crystal's structure and ground state.", "The gap in r²SCAN is typically 20 to 30% too narrow, by our tests."], "values": {"sites": {"Cd1": {"Vzz_1e21_V_per_m2": -3.41, "asymmetry": 0.28}, "Cd2": {"Vzz_1e21_V_per_m2": -5.28, "asymmetry": 0.75}, "Cd3": {"Vzz_1e21_V_per_m2": -9.26, "asymmetry": 0.17}, "Se1": {"Vzz_1e21_V_per_m2": -35.3, "asymmetry": 0.08}, "Se2": {"Vzz_1e21_V_per_m2": -35.5, "asymmetry": 0.03}, "Se3": {"Vzz_1e21_V_per_m2": 2.39, "asymmetry": 0.79}, "O1": {"Vzz_1e21_V_per_m2": 14.3, "asymmetry": 0.32, "Vzz_axis": "towards a neighbouring Se", "isotope": "17O", "quadrupole_coupling_size_MHz": 8.87, "highest_NQR_line_MHz": 2.61}, "O2": {"Vzz_1e21_V_per_m2": 14.6, "asymmetry": 0.43, "Vzz_axis": "towards a neighbouring Se", "isotope": "17O", "quadrupole_coupling_size_MHz": 9.03, "highest_NQR_line_MHz": 2.62}, "O3": {"Vzz_1e21_V_per_m2": 12.6, "asymmetry": 0.17, "Vzz_axis": "towards a neighbouring Se", "isotope": "17O", "quadrupole_coupling_size_MHz": 7.81, "highest_NQR_line_MHz": 2.33}, "O4": {"Vzz_1e21_V_per_m2": 12.9, "asymmetry": 0.45, "Vzz_axis": "towards a neighbouring Se", "isotope": "17O", "quadrupole_coupling_size_MHz": 8.0, "highest_NQR_line_MHz": 2.31}, "O5": {"Vzz_1e21_V_per_m2": 17.4, "asymmetry": 0.04, "Vzz_axis": "towards a neighbouring Se", "isotope": "17O", "quadrupole_coupling_size_MHz": 10.8, "highest_NQR_line_MHz": 3.23}, "O6": {"Vzz_1e21_V_per_m2": 13.9, "asymmetry": 0.22, "Vzz_axis": "towards a neighbouring Se", "isotope": "17O", "quadrupole_coupling_size_MHz": 8.64, "highest_NQR_line_MHz": 2.57}, "O7": {"Vzz_1e21_V_per_m2": 17.8, "asymmetry": 0.07, "Vzz_axis": "towards a neighbouring Se", "isotope": "17O", "quadrupole_coupling_size_MHz": 11.0, "highest_NQR_line_MHz": 3.31}, "O8": {"Vzz_1e21_V_per_m2": 14.2, "asymmetry": 0.28, "Vzz_axis": "towards a neighbouring Se", "isotope": "17O", "quadrupole_coupling_size_MHz": 8.8, "highest_NQR_line_MHz": 2.6}, "O9": {"Vzz_1e21_V_per_m2": 16.7, "asymmetry": 0.23, "Vzz_axis": "towards a neighbouring Se", "isotope": "17O", "quadrupole_coupling_size_MHz": 10.3, "highest_NQR_line_MHz": 3.07}, "O10": {"Vzz_1e21_V_per_m2": 17.3, "asymmetry": 0.2, "Vzz_axis": "towards a neighbouring Se", "isotope": "17O", "quadrupole_coupling_size_MHz": 10.7, "highest_NQR_line_MHz": 3.19}}}, "structure": {"cell": {"a": 8.356, "b": 5.381, "c": 10.809, "beta": 108.68}, "sites": [["Cd", "2a", 0.006, 0, 0.3739], ["Cd", "2a", 0.0297, 0.0134, 0.8859], ["Cd", "2a", 0.3631, 0.978, 0.6989], ["Se", "2a", 0.2515, 0.4746, 0.4544], ["Se", "2a", 0.2716, 0.5366, 0.9288], ["Se", "2a", 0.3463, 0.9924, 0.2174], ["O", "2a", 0.0874, 0.3858, 0.3218], ["O", "2a", 0.117, 0.6407, 0.9884], ["O", "2a", 0.1595, 0.7063, 0.5209], ["O", "2a", 0.1596, 0.3269, 0.8123], ["O", "2a", 0.2128, 0.8503, 0.2771], ["O", "2a", 0.2201, 0.2369, 0.5498], ["O", "2a", 0.2503, 0.1548, 0.0868], ["O", "2a", 0.2588, 0.7914, 0.8327], ["O", "2a", 0.4627, 0.1841, 0.3321], ["O", "2a", 0.4713, 0.7843, 0.1829]], "relaxed_in": "r²SCAN", "starting_structure": "a measured one from the Crystallography Open Database"}, "ground_state": {"method": "r²SCAN", "program": "dft", "energy_above_hull_meV_per_atom": 0, "magnetic_order": "none"}, "notes_on_the_results": {"notes": ["By Löwdin's projections, O10's p orbital along the axis of Vzz holds 1.40 electrons, and the two across it 1.82 each on average; O5's p orbital along the axis of Vzz holds 1.39 electrons, and the two across it 1.82 each on average; O7's p orbital along the axis of Vzz holds 1.38 electrons, and the two across it 1.82 each on average. These counts move charge from anions to cations, so they compare only between sites with like neighbours, and to about 0.03 electron. In our tests such counts followed large changes of a gradient, but not always those of about 10%."]}, "run_times": {"this_property": ["r²SCAN single point with electric field gradients (32 atoms, 96 k-points): 44 s on 16 vCPUs (AMD EPYC).", "r²SCAN single point (32 atoms, 96 k-points): 60 s on 16 vCPUs (AMD EPYC).", "Together these used 28 vCPU-minutes."]}}